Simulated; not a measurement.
{"formula": "C6H10Br4FeN2", "space_group": "P2_1/m", "property": "refractive index and optical absorption", "method": {"name": "r²SCAN+rVV10 by independent particles, moved to HSE06's gap, without excitons, local fields, phonons or spin–orbit coupling", "program": "dft", "known_error": "Our tests don't cover a spectrum that fails its checks."}, "notes": ["HSE06 can hold up moments and open a false gap in a compound that is really a metal, as many with one d electron or a mixed valence are.", "The remaining notes are on the crystal's structure and ground state.", "Without a U, the gap in r²SCAN+rVV10 of a compound with moments on an open d shell can be several times too narrow.", "r²SCAN+rVV10 can choose the wrong magnetic order, or give one to a crystal that really has none."], "caution": "Some of these results are doubtful; see the notes after them.", "values": {"refractive_index_at_589_nm": null, "onset_of_direct_absorption_at_1_per_μm_eV": null}, "structure": {"cell": {"a": 6.499, "b": 13.964, "c": 6.681, "beta": 91.95}, "sites": [["N", "4f", 0.1449, 0.016, 0.1442], ["H", "4f", 0.0448, 0.1744, 0.3486], ["H", "4f", 0.2259, 0.6545, 0.6736], ["H", "4f", 0.0658, 0.5785, 0.5243], ["H", "4f", 0.2553, 0.0272, 0.2533], ["H", "4f", 0.3384, 0.5751, 0.9875], ["Fe", "2e", 0.308, 0.25, 0.7955], ["C", "4f", 0.043, 0.5586, 0.8389], ["C", "4f", 0.0758, 0.6201, 0.6631], ["C", "4f", 0.1881, 0.5422, 0.9873], ["Br", "2e", 0.4257, 0.25, 0.1326], ["Br", "2e", 0.9479, 0.25, 0.8033], ["Br", "4f", 0.4203, 0.1086, 0.6323]], "relaxed_in": "r²SCAN+rVV10", "starting_structure": "a measured one from the Crystallography Open Database"}, "ground_state": {"method": "r²SCAN+rVV10", "program": "dft", "energy_above_hull_meV_per_atom": 163, "magnetic_order": "antiferromagnetic"}, "notes_on_the_results": {"notes": ["The unshifted direct gap is under 0.15 eV. The dipoles grow as one over that gap, and a shift doesn't shrink them, so the absorption near the edge can be far too high. So none of the figures in these notes is given as a value.", "Optical spectrum by independent particles, in the DFT code with r²SCAN+rVV10, without excitons, local fields, phonons or spin–orbit coupling. Every transition is moved up by 0.76 eV, which makes the least direct gap 0.89 eV, as in HSE06. That is also its band gap.", "The transition across r²SCAN+rVV10's least direct gap is weak: its Kane energy 2|p|²/m is 0.02 eV, as a mean over polarisations. No transition at that point up to 3.0 eV higher has a mean Kane energy of 1 eV. But absorption is strong just above that gap, from transitions at other k-points, so this one doesn't describe the edge, which is given no Kane energy.", "Averaged over polarisations, absorption reaches 1 per μm (10⁴ cm⁻¹) at 0.89 eV, which is at the band gap of 0.89 eV, and 10 per μm at 0.89 eV. At 589 nm (2.10 eV) there is none.", "Some polarisation reaches 1 per μm at 0.89 eV, and at 1.53 eV all of them do, a spread of 0.64 eV. The first polarisation lies along b and the last at 25° from a, 90° apart. In between, the strongest absorption falls back to 0.00 per μm, at 1.40 eV.", "Up to 8 eV, the mean ε₂, smoothed by 0.1 eV, has 6 peaks, of which the lowest in energy and the most prominent are 11 at 1.0 eV, 2.3 at 3.7 eV, 1.5 at 5.5 eV and 3.2 at 6.5 eV.", "With the ions held, the mean permittivity is 5.61 in the static limit, for a long-wave index of 2.37 and a birefringence of 0.877. At 589 nm the mean refractive index is 1.77 (1.53 along b, 1.81 at 43° from c and 1.95 at 45° from a), with a birefringence of 0.417. That photon's energy lies above the direct gap, so the index there is the real part of a complex one, and can change fast with the wavelength. The mean index rises by 0.3395 from 656 to 486 nm, for an Abbe number of 2.3, which doesn't count, since the crystal absorbs at or near those wavelengths.", "Sunlight (AM1.5G) offers 52.1 mA/cm² above the band gap of 0.89 eV, of which a film 500 nm thick on a mirror, with no reflection at its front, absorbs 31.0. With only the radiative loss of a perfect absorber with that gap, the film's efficiency would be 16.9%.", "The shift exceeds the gap that it corrects, so the strength of the absorption near the edge is uncertain. In a magnet one shift for all transitions is crude, and those within an ion's own shell, which colour many such crystals, are missing.", "The remaining notes are on the crystal's structure and ground state.", "Its volume ends 8% smaller than in the measured structure from which it began. The calculation leaves out thermal and zero-point expansion."]}, "run_times": {"this_property": ["HSE06 single point with band energies, 3 runs (92 atoms, 4 k-points, spin-polarised): from 2.1 min (bands at 5 k-points) to 2.9 min (bands at 7 k-points) on 32 vCPUs (Intel Xeon), summing to 7.4 min.", "PBEsol+U single point, 2 runs (92 atoms, 4 k-points, spin-polarised): 13 to 22 s each on 16 vCPUs (Intel Xeon).", "PBEsol+U search for the lowest filling of the orbitals (92 atoms, 4 k-points, spin-polarised, light settings): 53 s on 16 vCPUs (AMD EPYC).", "r²SCAN+rVV10 single point with independent-particle optics (92 atoms, 84 k-points, 42-point k-mesh for the optics, 459 bands, k·p interpolation between the k-points, spin-polarised): 4.1 min on 16 vCPUs (AMD EPYC).", "r²SCAN+rVV10 single point with independent-particle optics (92 atoms, 84 k-points, 1 k-point for the optics, 124 empty bands, spin-polarised): 9.1 min on 16 vCPUs (Intel Xeon).", "Together these used 7.8 vCPU-hours."]}}